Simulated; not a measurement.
{"formula": "TiVMoCo", "space_group": "P4mm", "property": "plasma frequency and Fermi velocity", "method": {"name": "r²SCAN", "program": "The DFT code and BoltzTraP2 26.3.1", "known_error": "In our tests on 28 metals, its plasma frequencies missed the measured ones by 13% in the median and were mostly too high, most of all in the magnets Fe and FeSn, at 1.7 and 2.6 times the measured."}, "notes": ["BoltzTraP2 interpolated the bands from 459 irreducible k-points. The sums over the Fermi surface are at 300 K, without spin–orbit coupling. The plasma frequency is Drude's, unscreened. All electrons are taken to have one mean free path λ, which isn't calculated. Correlations that make electrons heavier are left out.", "These are the figures of the magnetic order that is given, and can change much with that order.", "The remaining notes are on the crystal's structure and ground state.", "r²SCAN puts the magnetic metals Cr, Fe and Co too low in energy beside many of their compounds, so one that has been made can seem unstable, most of all where that element is among its competing phases.", "r²SCAN can give a metal moments that are too large, or that the real one lacks, and can choose the wrong order."], "caution": "The crystal's structure or ground state is in some doubt; see the notes after the results.", "structure": {"cell": {"a": 3.049, "c": 5.98}, "sites": [["Ti", "1a", 0, 0, 0], ["V", "1a", 0, 0, 0.4902], ["Mo", "1b", 0.5, 0.5, 0.7293], ["Co", "1b", 0.5, 0.5, 0.2472]], "relaxed_in": "r²SCAN", "starting_structure": "a calculated one from the Alexandria database"}, "values": {"plasma_frequency_eV": 3.39, "rms_fermi_velocity_1e5_m_per_s": 2.9, "resistivity_times_mean_free_path_1e-16_ohm_m2": 14.3, "lowest_plasma_frequency_eV": 2.58, "highest_plasma_frequency_eV": 3.74, "resistivity_times_mean_free_path_along_best_axis_1e-16_ohm_m2": 11.4, "resistivity_times_mean_free_path_along_worst_axis_1e-16_ohm_m2": 29.1}, "ground_state": {"method": "r²SCAN", "program": "dft", "energy_above_hull_meV_per_atom": 115, "magnetic_order": "antiferromagnetic", "kind_of_order_is_decided_in_this_method": false}, "notes_on_the_results": {"notes": ["The plasma frequency is 3.74 eV in the ab plane and 2.58 along c, with a root mean square of 3.39. On their own k-mesh, these sums have 0.73 states per eV and atom at the Fermi level.", "The resistivity times λ is 11.4 × 10⁻¹⁶ Ω m² in the ab plane and 29.1 along c, with a harmonic mean of 14.3.", "The remaining notes are on the crystal's structure and ground state.", "The magnetic order is undecided, since the lowest states are too close to rank with confidence."]}, "run_times": {"this_property": ["r²SCAN single point with band energies, 5 runs (8 atoms, 1,936 k-points, spin-polarised): from 38 s (bands at 84 k-points) to 72 s (bands at 320 k-points) on 16 vCPUs (Intel Xeon), summing to 4.6 min.", "BoltzTraP2, band interpolation and Boltzmann transport, 3 runs (8 atoms, 18 bands): from 8 s (459 irreducible k-points) to 10 s (84 irreducible k-points) on 4 vCPUs (AMD EPYC), summing to 27 s.", "Together these used 75 vCPU-minutes."]}}